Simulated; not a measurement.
{"formula": "BiCrCl6", "space_group": "C2", "property": "effective masses", "method": {"name": "r²SCAN+U+rVV10 without spin–orbit coupling or phonons, as the bare bands' conductivity masses, averaged over each edge's carriers at 300 K", "program": "The DFT code and BoltzTraP2 26.3.1"}, "notes": ["The layers lie in the ab plane.", "A carrier's mass is the harmonic mean over directions.", "The distance to the next band is the least at one k-point, among the states within 0.1 eV of the edge.", "Spin–orbit coupling on its heavy atoms can change the masses markedly.", "The moments are held in their order, which a real crystal may have lost at 300 K. Another order, even of nearly the same energy, can halve or double a heavy mass.", "These masses can depend strongly on the U, and with the same U two codes differed by a quarter in one of our tests. Real carriers in such a crystal may hop as small polarons, which are left out.", "The remaining notes are on the crystal's structure and ground state.", "In our tests on five chlorides and bromides, the gap in r²SCAN with a U was up to 1.5 eV too narrow.", "r²SCAN+U+rVV10 can choose the wrong magnetic order, or give one to a crystal that really has none."], "caution": "Some of these results are doubtful; see the notes after them.", "structure": {"cell": {"a": 6.504, "b": 11.319, "c": 6.182, "beta": 110.58}, "sites": [["Bi", "2a", 0, 0, 0], ["Cr", "2a", 0, 0.3317, 0], ["Cl", "4c", 0.2182, 0.3297, 0.7656], ["Cl", "4c", 0.2269, 0.1868, 0.2464], ["Cl", "4c", 0.2246, 0.4792, 0.2434]], "relaxed_in": "r²SCAN+U+rVV10 (U = 1 eV on Cr)", "starting_structure": "a calculated one from the Open Quantum Materials Database"}, "values": {"electron_mass_mₑ": 9.2, "electron_masses_by_direction_mₑ": {"at 10° from the normal to the ab plane": 6.5, "along b": 6.8, "at 10° from a": 43}, "electron_mass_within_layers_mₑ": 12, "electron_density_of_states_mass_mₑ": 9.0, "effective_density_of_conduction_states_at_300_K_per_cm3": 6.8e+20, "distance_to_the_next_conduction_band_of_its_spin_eV": 0.01, "hole_mass_mₑ": 6.4, "hole_masses_by_direction_mₑ": {"at 2° from [101]": 3.7, "along b": 8.3, "at 6° from [10−1]": 12}, "hole_mass_within_layers_mₑ": 7.2, "hole_density_of_states_mass_mₑ": 8.2, "effective_density_of_valence_states_at_300_K_per_cm3": 5.9e+20, "distance_to_the_next_valence_band_of_its_spin_eV": 0.07}, "ground_state": {"method": "r²SCAN+U+rVV10", "program": "dft", "energy_above_hull_meV_per_atom": 30, "magnetic_order": "antiferromagnetic"}, "notes_on_the_results": {"notes": ["The magnetic cell is twice as large as the crystal's primitive cell. That folds the bands, so the next band can be the same one, brought from another wavevector."], "on_the_method": {"known_error": "We have no test on magnets or on bands as narrow as its electrons' and holes', whose masses depend strongly on the functional and the U, and whose real carriers often hop as small polarons."}}, "run_times": {"this_property": ["r²SCAN+U+rVV10 single point with band energies, 5 runs (16 atoms, 96 k-points, spin-polarised): from 8 s (bands at 1 k-point) to 1.8 min (bands at 320 k-points) on 16 vCPUs, summing to 5.9 min.", "BoltzTraP2, band interpolation and Boltzmann transport (16 atoms, 10 bands, 289 irreducible k-points): 4 s on 4 vCPUs (Intel Xeon).", "Together these used 94 vCPU-minutes."]}}